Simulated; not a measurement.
{"formula": "Na5VO5", "space_group": "Pbcm", "property": "band gap under pressure", "method": {"name": "r²SCAN, from cells of slightly less and more volume with the shape and atoms relaxed, at 0 K", "program": "dft", "known_error": "In our tests of r²SCAN on nine mostly stiff crystals without moments, the gap's dE/d ln V was on average 1.0 eV from the measured one and its dE/dP 7 meV per GPa, though a soft crystal's error per GPa can be many times that."}, "notes": ["The remaining notes are on the crystal's structure and ground state.", "In our tests on thirteen oxides of pentavalent V, the gap in r²SCAN was from 13% narrower than the measured one to 30% wider, and more often wider."], "caution": "Some of these results are doubtful; see the notes after them.", "structure": {"cell": {"a": 5.742, "b": 15.951, "c": 6.564}, "sites": [["Na", "4c", 0.0209, 0.25, 0], ["Na", "4d", 0.1754, 0.0839, 0.25], ["Na", "4d", 0.5061, 0.2307, 0.25], ["Na", "8e", 0.2805, 0.5814, 0.0145], ["V", "4d", 0.2877, 0.4071, 0.25], ["O", "4d", -0.0089, 0.9461, 0.25], ["O", "4d", 0.1404, 0.6726, 0.25], ["O", "4d", 0.4812, 0.4887, 0.25], ["O", "8e", 0.3448, 0.1532, 0.5391]], "relaxed_in": "r²SCAN", "starting_structure": "a calculated one from the Materials Project"}, "values": {"gap_slope_with_pressure_meV_per_GPa": -19.5, "gap_slope_with_log_volume_eV": 0.99, "least_direct_gap_slope_with_log_volume_eV": 0.93, "hydrostatic_bulk_modulus_GPa": 50.7}, "ground_state": {"method": "r²SCAN", "program": "dft", "energy_above_hull_meV_per_atom": 0, "band_gap_eV": 2.47, "magnetic_order": "none"}, "notes_on_the_results": {"notes": ["With 2% less and more volume (steps of 0.02 in ln V), and the shape and atoms relaxed, the pressure changes by +1.07 and −0.95 GPa, which is a bulk modulus of 50.7 GPa. Each 1% of volume changes a by 0.33%, b by 0.37% and c by 0.30%.", "The r²SCAN gap changes by −18 meV when squeezed and by +21 meV when stretched, so dE/d ln V is 0.99 eV and dE/dP is −19.5 meV per GPa.", "The least direct gap changes by −17 meV when squeezed and by +20 meV when stretched, so its dE/d ln V is 0.93 eV and its dE/dP is −18.3 meV per GPa.", "A slope of under 1 eV in the volume is within the method's error, so even its sign is unsure.", "The remaining notes are on the crystal's structure and ground state.", "Learned potentials relaxed some other structures of this formula and put them higher, and DFT didn't calculate them, so one may still be lower."]}, "run_times": {"this_property": ["r²SCAN relaxation in a fixed cell, 6 runs (44 atoms, 72 k-points): from 25 s (4 steps) to 91 s (5 steps) on 16 vCPUs, summing to 5.3 min.", "r²SCAN single point with band energies, 3 runs (44 atoms, 18 k-points): from 18 s (bands at 27 k-points) to 50 s (bands at 46 k-points) on 16 vCPUs (Intel Xeon), summing to 97 s.", "Together these used 1.9 vCPU-hours."]}}